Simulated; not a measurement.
{"formula": "Y2Au2Sn3", "space_group": "Cmcm", "property": "plasma frequency and Fermi velocity", "method": {"name": "r²SCAN", "program": "The DFT code and BoltzTraP2 26.3.1", "known_error": "In our tests on 28 metals, its plasma frequencies missed the measured ones by 13% in the median and were mostly too high, most of all in the magnets Fe and FeSn, at 1.7 and 2.6 times the measured."}, "notes": ["BoltzTraP2 interpolated the bands from 2070 irreducible k-points. The sums over the Fermi surface are at 300 K, without spin–orbit coupling. The plasma frequency is Drude's, unscreened. All electrons are taken to have one mean free path λ, which isn't calculated. Correlations that make electrons heavier are left out.", "The remaining notes are on the crystal's structure and ground state.", "r²SCAN puts grey tin, the reference for Sn, about 0.1 eV per atom too far below white tin, the metal (against the real difference in Mehl et al., arXiv:2010.07168). So a metal's formation energy can be about 0.1 eV too high for each Sn atom, as our fit to measured intermetallics also finds, with a wide scatter. That changes its energy above the hull only where elemental Sn is a competing phase."], "caution": "The crystal's structure or ground state is in some doubt; see the notes after the results.", "values": {"plasma_frequency_eV": 2.95, "rms_fermi_velocity_1e5_m_per_s": 5.12, "resistivity_times_mean_free_path_1e-16_ohm_m2": 30.8, "lowest_plasma_frequency_eV": 2.38, "highest_plasma_frequency_eV": 3.21, "resistivity_times_mean_free_path_along_best_axis_1e-16_ohm_m2": 25.9, "resistivity_times_mean_free_path_along_worst_axis_1e-16_ohm_m2": 49.0}, "structure": {"cell": {"a": 4.677, "b": 21.062, "c": 6.739}, "sites": [["Y", "4c", 0, 0.0235, 0.25], ["Y", "4c", 0, 0.8415, 0.25], ["Au", "8f", 0, 0.2905, 0.4891], ["Sn", "4c", 0, 0.1791, 0.25], ["Sn", "8f", 0, 0.4251, 0.0278]], "relaxed_in": "r²SCAN", "starting_structure": "a guess, made by putting other elements into a known structure and scaling its cell"}, "ground_state": {"method": "r²SCAN", "program": "dft", "energy_above_hull_meV_per_atom": 183, "magnetic_order": "none"}, "notes_on_the_results": {"notes": ["The plasma frequency is 3.21 eV along a, 3.20 along c and 2.38 along b, with a root mean square of 2.95. On their own k-mesh, these sums have 0.30 states per eV and atom at the Fermi level.", "The resistivity times λ is 25.9 × 10⁻¹⁶ Ω m² along a, 26.2 along c and 49.0 along b, with a harmonic mean of 30.8.", "The remaining notes are on the crystal's structure and ground state.", "The crystal's relaxation moved far from the starting structure."]}, "run_times": {"this_property": ["r²SCAN single point with band energies, 10 runs (14 atoms, 162 k-points): from 17 s (bands at 144 k-points) to 1.7 min (bands at 1,035 k-points) on 16 vCPUs, summing to 6.2 min.", "BoltzTraP2, band interpolation and Boltzmann transport, 5 runs (14 atoms): from 3 s (5 bands, 51 irreducible k-points) to 25 s (6 bands, 2,070 irreducible k-points) on 4 vCPUs (AMD EPYC), summing to 41 s.", "Together these used 1.7 vCPU-hours."]}}